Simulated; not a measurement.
{"formula": "NbMoSe5", "space_group": "P2_1/m", "property": "relaxed structure and formation energy", "method": {"name": "r²SCAN+rVV10", "program": "dft", "known_error": "On layered crystals in our tests, it missed measured formation enthalpies by 0.08 eV per atom and volumes by 1.9% on average. Its competing phases and elements may have used any of our builds. Put on one zero, their energies agreed within 0.13 meV per atom in nine of ten, but about one magnetic run in fifty ended in another state."}, "notes": ["A learned potential took the relaxation's first steps, and DFT finished it. No distortion of lower symmetry was looked for, except any that an order of spins or orbitals brings, so the crystal may be unstable against one.", "The hull is built from a list of measured and predicted phases of these elements, in the same method. Most of those were relaxed by a learned potential and then loosely by DFT, which in a few left the potential's cell as it was.", "In our tests the cohesive energies of 22 transition metals missed by 0.4 eV per atom on average, and a compound carries its elements' errors in proportion.", "The states at the Fermi level are averaged over about 0.1 eV.", "A label such as Se1 counts that element's sites, in the structure's order.", "The formation energy is relative to bcc Nb, bcc Mo and trigonal Se.", "Our list of phases has no other structure of this formula, so none was compared."], "structure": {"cell": {"a": 9.414, "b": 3.446, "c": 10.261, "beta": 113.05}, "sites": [["Nb", "2e", 0.2181, 0.25, 0.1359], ["Mo", "2e", 0.9604, 0.25, 0.5898], ["Se", "2e", 0.2496, 0.25, 0.4113], ["Se", "2e", 0.5525, 0.25, 0.7423], ["Se", "2e", 0.6621, 0.25, 0.9897], ["Se", "2e", 0.8256, 0.25, 0.3277], ["Se", "2e", 0.9923, 0.25, 0.8626]], "relaxed_in": "r²SCAN+rVV10", "before_relaxation": {"source": "a guess, made by putting other elements into another crystal's structure, and relaxing or resizing it with learned potentials", "space_group": "P2_1/m", "cell": {"a": 9.849, "b": 3.459, "c": 10.245, "beta": 112.07}, "sites": [["Nb", "2e", 0.2099, 0.25, 0.1317], ["Mo", "2e", 0.9619, 0.25, 0.5922], ["Se", "2e", 0.2384, 0.25, 0.4065], ["Se", "2e", 0.5726, 0.25, 0.7513], ["Se", "2e", 0.6754, 0.25, 0.9964], ["Se", "2e", 0.8337, 0.25, 0.3315], ["Se", "2e", 0.9898, 0.25, 0.8624]]}}, "values": {"formation_energy_eV_per_atom": -0.719, "energy_above_hull_meV_per_atom": 61, "cohesive_energy_eV_per_atom": 4.47, "band_gap_eV": 0.0, "states_at_fermi_level_per_eV_per_atom": 0.19, "unenhanced_sommerfeld_coefficient_mJ_per_K2_per_mol_of_atoms": 0.44, "density_g_per_cm3": 6.33, "volume_Å3_per_atom": 21.88, "magnetic_order": "none", "dimensions_of_bonding": 2, "is_polar": false, "nearest_neighbours_Å": {"Se–Se": 2.34, "Mo–Se": 2.48, "Nb–Se": 2.63}, "neighbours": {"Nb": "8 Se at 2.63 to 2.78 Å", "Mo": "6 Se at 2.48 to 2.70 Å and 2 Mo at 2.83 Å [MoSe₆ octahedron, angles 77 to 111°]", "Se1": "2 Mo at 2.62 Å and 1 Nb at 2.72 Å", "Se2 and Se3": "1 Se at 2.34 Å and 2 Nb at 2.65 to 2.66 Å", "Se4": "3 Mo (1 at 2.48 and 2 at 2.53 Å)", "Se5": "3 Nb (2 at 2.63 and 1 at 2.78 Å) and 1 Mo at 2.70 Å"}, "shortest_distances_of_other_pairs_Å": {"Nb–Nb": 3.45}, "lowest_mixture_of_other_formulas": [{"formula": "NbSe3", "space_group": "P2_1/m", "share_of_atoms": 0.571, "formation_energy_eV_per_atom": -0.801, "structure_is_from": "the Materials Project"}, {"formula": "MoSe2", "space_group": "R3m", "share_of_atoms": 0.429, "formation_energy_eV_per_atom": -0.754, "structure_is_from": "the Materials Project"}], "energy_above_that_mixture_meV_per_atom": 61}, "notes_on_the_results": {"notes": ["Through its 8 Se, Nb shares faces with 2 Nb, edges with 2 Nb and 2 Mo, and a corner with 1 Mo. Through its 6 Se, Mo shares edges with 2 Nb and 4 Mo, and a corner with 1 Nb.", "The strongest bonds, judged by their lengths, form layers, and the shortest contact between those is Se–Se at 3.48 Å.", "No lower state came from starting with parallel or opposed spins.", "Its electrons could fill whole bands, but these overlap the next by at least 1.48 eV."]}, "run_times": {"relaxation_and_ground_state": ["The learned potential PET-MAD, first guess at the structure, which DFT may not use (14 atoms): 13 s on 4 vCPUs (AMD EPYC).", "r²SCAN+rVV10 single point (14 atoms, 36 k-points, spin-polarised): 42 s on 4 vCPUs (Intel Xeon).", "r²SCAN+rVV10 single point, 11 runs (light settings): from 6 s (14 atoms, 120 k-points) to 61 s (28 atoms, 60 k-points, spin-polarised) on 16 vCPUs, summing to 3.6 min.", "r²SCAN+rVV10 relaxation, 2 runs (14 atoms): 28 s (120 k-points, 10 steps) and 31 s (280 k-points, 4 steps) on 16 vCPUs (Intel Xeon).", "r²SCAN+rVV10 single point with band energies (14 atoms, 144 k-points, bands at 223 k-points): 28 s on 16 vCPUs (Intel Xeon).", "Together these used 85 vCPU-minutes."]}}